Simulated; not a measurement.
{"material": "amorphous SiO₂/largely crystalline HfO₂ with an oxide layer of 75% Zr and 25% Hg", "family": "dipole layers between amorphous silica and largely crystalline hafnia", "design": {"dopant": "Zr", "codopant": "Hg", "share": 25}, "added_cations_1e14_per_cm2": {"Hg": 1.81, "Zr": 5.44}, "method": "Learned potentials made this structure. NEP89 quenched the two films, and PET-MAD relaxed them, and then, with every mass set to 25 u, melted the middle of the stack at 5000 K, held it at 3200 K for 4.5 ps, cooled it to 1400 K in 9 ps and then to 100 K, and relaxed it. r²SCAN at 500 eV (PAW, Γ point, dipole correction) then relaxed it for up to 12 steps, towards 0.12 eV/Å. Atoms tagged 0 stayed where the potentials put them, and those tagged 2 moved as one body. The undoped stacks' and crystalline oxides' values were calculated beforehand in the DFT code, with the same PAW files. A threshold shift is the vacuum step of a blank, which is the same stack with a layer of HfO₂, less this stack's.", "check_against_measurements": "This method missed its check: for six elements, differences between mean shifts were 0.32 V off, where 0.25 was allowed and predicting no change gives 0.44. That supports a large change's direction, and not its size. The other quantities are unchecked. No measured shift was compared for Hg. No measured shift was compared for Zr.", "limits": "There is no silicon channel, gate metal or fixed charge, and the layer was put at the interface by hand. The potentials have no explicit long-range electrostatics. PET-MAD's energies favour large dipoles more than r²SCAN's do, so it probably exaggerates differences between layers. The slab's free faces can set its gap. The melt's height is fixed by an assumed volume for each oxide, which the added thickness mostly repeats.", "note": "This is one small glass. Its step scatters from glass to glass by 0.6 to 1.2 V, depending on the layer, so only the mean of many is a prediction. A state's shares are as the DFT code divides it among the atoms, and another division would give other shares.", "zero_of_the_shifts": "The blank only adds HfO₂ to HfO₂, which should shift nothing, yet its vacuum step lies 0.26 ± 0.05 V from that of the stack with no layer, for an unknown cause. So the zero of these shifts is unsure by about that much, and those from the blank were mostly more negative than the measured ones.", "threshold_shift_of_all_cells_V": {"mean": -0.465, "standard_error": 0.078, "cells": 104, "mean_from_the_stack_with_no_layer": -0.166}, "r2SCAN": {"vacuum_step_hafnia_less_silica_eV": -1.297, "slab_gap_eV": 3.43, "highest_filled_state_shares": {"O": 0.92, "Si": 0.02, "Hf": 0.0, "Zr": 0.02, "Hg": 0.04}, "lowest_empty_state_shares": {"O": 0.5, "Si": 0.02, "Hf": 0.03, "Zr": 0.03, "Hg": 0.42}, "threshold_shift_V": -0.288, "largest_force_left_eV_per_angstrom": 0.07, "dopants": {"Hg": {"effective_coordination_number": 2.04, "oxygen_bond_angstrom": 2.005, "share_of_its_oxygens_on_Si": 0.25, "share_of_its_oxygens_on_Hf": 0.25}, "Zr": {"effective_coordination_number": 4.8, "oxygen_bond_angstrom": 2.049, "share_of_its_oxygens_on_Si": 0.48, "share_of_its_oxygens_on_Hf": 0.44}}, "Si_O_Si_bridges": 42, "oxygens_on_one_Si": 12, "O_O_bonds": 0}, "structure_from_the_learned_potentials": {"cell_angstrom": [10.5, 10.5, 29.0], "elements": "O O Si O O O O Si O O O Si O O O Si O Si Si O O O O O O O Si O Si Si O O O Si O O Si O Si O Si O O O O Si O O Si O Si O O O O Si O O Si O O Si Si O O Si Si O Si Si O O O Hf O Hf O Hf Hf Hf Hf Hf O O O O O Hf O O O O O O O Hf O Hf O Hf O Hf O O Hf O Hf O Hf O O O Hf O O O O Hf O O O O O Hf O Hf Hf O O O Hf O Hf O O O O Hf O Hf O O O O Zr O O O O Zr O Zr O O O Hg O O O Zr Zr O Hg Zr O O", "tags": "0111011001111001111101001101100101010000011001100000110001111011000011011112221212222212111212112221222111221211112221221212112112111111222221211111111111111111111111", "positions_angstrom": [[8.967, 6.445, 8.164], [6.203, 1.11, 13.931], [1.455, 3.207, 11.736], [4.969, 6.702, 9.816], [9.405, 0.626, 8.05], [9.311, 8.468, 13.515], [9.221, 4.892, 10.249], [9.169, 3.607, 6.295], [5.308, 5.463, 5.337], [3.964, 8.48, 16.376], [9.221, 0.822, 13.148], [8.609, 9.905, 13.658], [3.625, 7.732, 11.993], [7.286, 8.563, 7.928], [1.901, 3.538, 7.577], [9.481, 1.566, 11.712], [8.919, 0.546, 10.604], [2.064, 4.369, 8.923], [9.807, 10.376, 9.384], [2.904, 9.4, 9.667], [4.008, 9.13, 7.417], [3.646, 4.673, 9.065], [6.119, 5.39, 7.769], [0.86, 5.498, 8.838], [4.295, 5.124, 11.807], [4.952, 9.305, 14.06], [3.455, 10.267, 8.412], [8.684, 2.948, 11.81], [2.001, 10.208, 10.756], [6.698, 5.622, 6.217], [3.082, 10.198, 5.255], [0.777, 0.212, 9.845], [2.336, 0.606, 7.589], [5.82, 10.336, 13.065], [7.866, 4.524, 5.87], [0.558, 1.856, 11.88], [9.377, 0.523, 6.423], [7.292, 7.122, 5.862], [1.704, 3.716, 5.975], [3.676, 7.601, 5.121], [1.979, 0.696, 5.994], [1.568, 9.479, 12.096], [6.026, 6.956, 12.301], [3.804, 6.419, 7.301], [4.608, 0.813, 8.935], [4.322, 3.631, 12.377], [5.24, 0.07, 11.577], [8.884, 2.026, 5.971], [8.414, 7.812, 8.839], [9.402, 3.874, 7.88], [4.685, 5.792, 8.492], [0.396, 0.261, 5.846], [1.719, 3.432, 10.179], [2.75, 3.232, 12.668], [2.661, 4.949, 5.412], [9.754, 5.168, 8.785], [0.123, 4.007, 5.613], [0.413, 4.367, 12.246], [5.173, 9.344, 15.796], [5.56, 4.399, 18.298], [7.977, 7.543, 10.388], [7.172, 8.71, 6.294], [9.352, 4.434, 11.769], [4.911, 2.639, 11.172], [8.358, 9.813, 5.925], [4.127, 9.036, 5.8], [3.829, 6.07, 5.718], [2.122, 2.226, 5.418], [4.674, 6.665, 11.45], [4.488, 1.174, 10.605], [5.762, 9.239, 5.628], [9.675, 8.813, 9.071], [2.149, 9.877, 17.996], [7.283, 3.024, 18.54], [9.922, 4.4, 15.48], [3.806, 9.336, 22.344], [0.305, 5.455, 23.824], [2.054, 1.499, 23.447], [3.835, 8.287, 18.468], [7.302, 4.092, 22.354], [5.568, 0.554, 19.789], [2.055, 6.752, 23.452], [9.045, 5.502, 21.872], [7.307, 7.9, 23.879], [9.042, 0.251, 21.861], [0.304, 7.897, 23.874], [3.68, 9.583, 20.188], [0.304, 4.089, 22.349], [0.094, 6.88, 19.584], [3.776, 4.369, 20.202], [5.606, 1.905, 18.169], [5.557, 8.221, 22.063], [7.084, 3.413, 16.271], [2.053, 5.501, 21.868], [2.114, 7.206, 18.195], [2.642, 0.829, 16.413], [7.302, 2.647, 23.876], [7.304, 9.338, 22.344], [9.051, 2.975, 22.06], [8.983, 5.687, 19.739], [9.053, 8.222, 22.06], [0.303, 9.337, 22.345], [7.299, 0.205, 23.818], [0.233, 4.349, 20.149], [7.108, 8.349, 18.536], [3.875, 1.675, 20.033], [9.05, 1.501, 23.446], [5.552, 2.975, 22.062], [2.113, 0.498, 19.811], [5.556, 5.504, 21.87], [2.034, 4.359, 18.238], [5.492, 9.641, 18.413], [0.349, 2.975, 18.414], [2.202, 1.88, 18.312], [3.806, 0.202, 23.817], [2.056, 2.972, 22.057], [0.304, 2.645, 23.869], [9.057, 0.423, 19.671], [5.551, 0.252, 21.858], [3.805, 7.896, 23.874], [7.337, 4.306, 20.189], [2.054, 8.222, 22.06], [0.094, 8.146, 16.362], [5.556, 6.751, 23.457], [7.339, 1.596, 20.007], [3.867, 3.147, 18.521], [5.552, 1.498, 23.447], [7.333, 9.595, 20.203], [7.337, 6.881, 19.973], [0.296, 0.204, 23.817], [5.504, 5.76, 19.768], [5.054, 3.487, 13.805], [2.001, 5.744, 19.686], [8.563, 10.223, 15.218], [8.958, 9.4, 18.17], [3.761, 6.847, 20.006], [7.301, 5.455, 23.834], [9.053, 6.752, 23.456], [3.801, 2.644, 23.876], [3.804, 4.088, 22.351], [2.051, 0.249, 21.864], [0.369, 9.629, 20.096], [3.804, 5.454, 23.826], [2.234, 10.376, 14.79], [7.894, 7.28, 12.342], [3.726, 2.666, 16.354], [2.923, 1.035, 11.016], [8.998, 4.404, 18.12], [8.349, 6.857, 17.515], [8.701, 8.252, 15.875], [6.645, 8.824, 16.27], [8.264, 5.113, 16.2], [9.024, 1.876, 18.165], [5.494, 7.115, 18.239], [0.309, 1.624, 19.907], [10.166, 1.614, 14.939], [7.991, 6.628, 14.924], [8.594, 5.47, 12.677], [4.766, 0.422, 16.055], [2.716, 8.688, 13.558], [5.5, 2.369, 15.403], [0.853, 2.007, 16.455], [0.792, 5.718, 14.87], [0.492, 8.443, 18.268], [7.248, 9.54, 12.811], [2.023, 7.11, 14.29]]}, "structure_after_r2SCAN": {"cell_angstrom": [10.5, 10.5, 29.0], "elements": "O O Si O O O O Si O O O Si O O O Si O Si Si O O O O O O O Si O Si Si O O O Si O O Si O Si O Si O O O O Si O O Si O Si O O O O Si O O Si O O Si Si O O Si Si O Si Si O O O Hf O Hf O Hf Hf Hf Hf Hf O O O O O Hf O O O O O O O Hf O Hf O Hf O Hf O O Hf O Hf O Hf O O O Hf O O O O Hf O O O O O Hf O Hf Hf O O O Hf O Hf O O O O Hf O Hf O O O O Zr O O O O Zr O Zr O O O Hg O O O Zr Zr O Hg Zr O O", "tags": "0111011001111001111101001101100101010000011001100000110001111011000011011112221212222212111212112221222111221211112221221212112112111111222221211111111111111111111111", "positions_angstrom": [[8.967, 6.445, 8.164], [5.982, 0.962, 13.909], [1.361, 3.108, 11.706], [4.946, 6.675, 9.826], [9.405, 0.626, 8.05], [9.206, 8.403, 13.442], [9.195, 4.893, 10.232], [9.169, 3.607, 6.295], [5.308, 5.463, 5.337], [3.682, 8.244, 16.176], [9.0, 0.765, 13.081], [8.459, 9.817, 13.605], [3.506, 7.638, 11.941], [7.286, 8.563, 7.928], [1.901, 3.538, 7.577], [9.388, 1.462, 11.648], [8.888, 0.386, 10.572], [2.051, 4.356, 8.933], [9.82, 10.323, 9.343], [2.897, 9.373, 9.641], [4.008, 9.13, 7.417], [3.632, 4.668, 9.057], [6.119, 5.39, 7.769], [0.86, 5.498, 8.838], [4.187, 5.052, 11.797], [4.73, 9.167, 13.943], [3.455, 10.267, 8.412], [8.59, 2.847, 11.649], [1.958, 10.149, 10.717], [6.698, 5.622, 6.217], [3.082, 10.198, 5.255], [0.78, 0.213, 9.784], [2.336, 0.606, 7.589], [5.659, 10.192, 13.01], [7.866, 4.524, 5.87], [0.46, 1.752, 11.856], [9.377, 0.523, 6.423], [7.292, 7.122, 5.862], [1.704, 3.716, 5.975], [3.676, 7.601, 5.121], [1.979, 0.696, 5.994], [1.446, 9.37, 11.995], [5.93, 6.868, 12.297], [3.804, 6.419, 7.301], [4.608, 0.813, 8.935], [4.211, 3.562, 12.377], [5.185, -0.02, 11.502], [8.884, 2.026, 5.971], [8.414, 7.812, 8.839], [9.402, 3.874, 7.88], [4.685, 5.792, 8.492], [0.396, 0.261, 5.846], [1.674, 3.387, 10.163], [2.645, 3.138, 12.65], [2.661, 4.949, 5.412], [9.754, 5.168, 8.785], [0.123, 4.007, 5.613], [0.3, 4.242, 12.229], [4.899, 9.151, 15.674], [5.239, 4.127, 18.134], [7.966, 7.538, 10.385], [7.172, 8.71, 6.294], [9.257, 4.332, 11.714], [4.842, 2.584, 11.191], [8.358, 9.813, 5.925], [4.127, 9.036, 5.8], [3.829, 6.07, 5.718], [2.122, 2.226, 5.418], [4.589, 6.588, 11.44], [4.44, 1.13, 10.598], [5.762, 9.239, 5.628], [9.711, 8.767, 9.015], [1.833, 9.604, 17.825], [7.005, 2.758, 18.366], [9.633, 4.254, 15.314], [3.484, 9.024, 22.174], [-0.017, 5.143, 23.654], [1.731, 1.188, 23.277], [3.524, 8.005, 18.291], [6.98, 3.78, 22.184], [5.276, 0.28, 19.619], [1.733, 6.44, 23.282], [8.722, 5.191, 21.702], [6.984, 7.588, 23.709], [8.72, -0.06, 21.691], [-0.018, 7.586, 23.705], [3.352, 9.275, 20.016], [-0.018, 3.777, 22.179], [-0.21, 6.584, 19.438], [3.461, 4.085, 20.047], [5.324, 1.642, 17.987], [5.235, 7.91, 21.893], [6.851, 3.2, 16.159], [1.731, 5.19, 21.699], [1.808, 6.92, 18.035], [2.335, 0.61, 16.283], [6.98, 2.335, 23.706], [6.982, 9.026, 22.174], [8.729, 2.664, 21.89], [8.675, 5.403, 19.59], [8.731, 7.91, 21.89], [-0.019, 9.025, 22.176], [6.976, -0.107, 23.648], [-0.083, 4.054, 19.993], [6.792, 8.067, 18.378], [3.585, 1.378, 19.872], [8.728, 1.19, 23.276], [5.23, 2.664, 21.893], [1.806, 0.204, 19.656], [5.233, 5.192, 21.7], [1.728, 4.088, 18.096], [5.17, 9.365, 18.246], [0.04, 2.705, 18.287], [1.894, 1.606, 18.194], [3.484, -0.11, 23.647], [1.734, 2.661, 21.887], [-0.018, 2.334, 23.7], [8.75, 0.139, 19.506], [5.229, -0.059, 21.689], [3.482, 7.585, 23.704], [7.03, 4.016, 20.018], [1.732, 7.911, 21.89], [-0.175, 7.853, 16.234], [5.234, 6.439, 23.287], [7.042, 1.312, 19.835], [3.556, 2.873, 18.38], [5.23, 1.186, 23.277], [7.017, 9.308, 20.032], [7.026, 6.592, 19.808], [-0.026, -0.107, 23.647], [5.193, 5.475, 19.602], [4.915, 3.407, 13.817], [1.692, 5.464, 19.531], [8.38, 10.099, 15.168], [8.662, 9.118, 17.999], [3.455, 6.562, 19.83], [6.979, 5.144, 23.664], [8.731, 6.441, 23.286], [3.479, 2.333, 23.706], [3.482, 3.777, 22.181], [1.729, -0.062, 21.694], [0.056, 9.329, 19.939], [3.482, 5.143, 23.656], [1.926, 10.199, 14.653], [7.805, 7.166, 12.334], [3.413, 2.444, 16.234], [2.879, 0.965, 11.033], [8.71, 4.152, 17.95], [8.041, 6.619, 17.35], [8.449, 8.114, 15.773], [6.37, 8.639, 16.132], [7.975, 4.949, 16.029], [8.73, 1.595, 18.009], [5.187, 6.84, 18.068], [-0.006, 1.322, 19.759], [9.876, 1.638, 14.814], [7.763, 6.52, 14.76], [8.456, 5.324, 12.629], [4.438, 0.206, 15.953], [2.516, 8.521, 13.49], [5.237, 2.18, 15.369], [0.579, 1.857, 16.343], [0.523, 5.572, 14.741], [0.199, 8.152, 18.14], [7.092, 9.406, 12.804], [1.768, 6.915, 14.103]]}, "run_times": ["melt and quench of 2 cells with the learned potential PET-MAD, 64 runs (166 atoms): 2,075 to 6,027 s each on 4 vCPUs (AMD EPYC, Intel Xeon).", "r²SCAN relaxation, 120 runs (166 atoms): 161 to 1,134 s each on 16 vCPUs (AMD EPYC, Intel Xeon).", "HSE06 single point, 3 runs (166 atoms): 475 to 554 s each on 16 vCPUs (AMD EPYC)."]}